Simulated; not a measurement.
{"formula": "RuSe2", "space_group": "Pnnm", "property": "band gap under pressure", "method": {"name": "r²SCAN, from cells of slightly less and more volume with the shape and atoms relaxed, at 0 K", "program": "dft", "known_error": "In our tests of r²SCAN on nine mostly stiff crystals without moments, the gap's dE/d ln V was on average 1.0 eV from the measured one and its dE/dP 7 meV per GPa, though a soft crystal's error per GPa can be many times that."}, "caution": "Some of these results are doubtful; see the notes after them.", "values": {"gap_slope_with_pressure_meV_per_GPa": 4.3, "gap_slope_with_log_volume_eV": -0.6, "least_direct_gap_slope_with_log_volume_eV": -1.24, "hydrostatic_bulk_modulus_GPa": 141}, "structure": {"cell": {"a": 4.901, "b": 5.984, "c": 3.762}, "sites": [["Ru", "2a", 0, 0, 0], ["Se", "4g", 0.2091, 0.374, 0]], "relaxed_in": "r²SCAN", "starting_structure": "a calculated one from the Alexandria database"}, "ground_state": {"method": "r²SCAN", "program": "dft", "energy_above_hull_meV_per_atom": 13, "band_gap_eV": 0.82, "magnetic_order": "none"}, "notes_on_the_results": {"notes": ["With 2% less and more volume (steps of 0.02 in ln V), and the shape and atoms relaxed, the pressure changes by +2.95 and −2.68 GPa, which is a bulk modulus of 141 GPa. Each 1% of volume changes a by 0.38%, b by 0.30% and c by 0.32%.", "The r²SCAN gap changes by +10 meV when squeezed and by −14 meV when stretched, so dE/d ln V is −0.60 eV and dE/dP is 4.3 meV per GPa.", "The least direct gap changes by +23 meV when squeezed and by −26 meV when stretched, so its dE/d ln V is −1.24 eV and its dE/dP is 8.8 meV per GPa.", "A slope of under 1 eV in the volume is within the method's error, so even its sign is unsure.", "The remaining notes are on the crystal's structure and ground state.", "The crystal lies 13 meV per atom above another structure of this formula, a measured one (COD 9014395) in space group Pa-3.", "At its size, the gap in r²SCAN is typically 20 to 40% too narrow, by our tests, and can be under half the real one."]}, "run_times": {"this_property": ["r²SCAN relaxation in a fixed cell, 6 runs (6 atoms, 320 k-points): from 12 s (1 step) to 21 s (3 steps) on 4 vCPUs (AMD EPYC), summing to 1.7 min.", "r²SCAN single point with band energies, 3 runs (6 atoms, 200 k-points, bands at 59 k-points): 7 to 11 s each on 4 vCPUs (AMD EPYC), summing to 25 s.", "Together these used 8.4 vCPU-minutes."]}}